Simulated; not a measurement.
{"formula": "La3BeVS7", "space_group": "P6_3", "property": "surface energy and band edges", "of": {"face": "(1 1 -2 0)", "terminations": ["LaS2, with half a plane of S at 0.32 Å and La at 1.29 Å beneath it as cut", "half a plane of S, with La at 0.87 Å beneath it as cut"]}, "method": {"name": "r²SCAN on a slab, with HSE06 for the band edges that are marked so", "program": "dft", "known_error": "We haven't tested such a face's values against measurement."}, "notes": ["The slab was started in the crystal's magnetic order, and no other was tried at the face.", "The surface stress is rough: in our test on one face of a metal, it went from 0.8 to 1.9 N/m with the mesh and the thickness.", "The moments are sizes, for each element's outermost atoms, however deep those lie. Each is within a sphere whose radius is about 0.4 of its atom's shortest bond, so a change in that bond at the face changes the value by that alone.", "The cut isn't flat, but goes round some atoms.", "The cut breaks 16.1 La–S (2.87 to 3.67 Å) and 0.9 Be–S (2.13 Å) bonds per nm², for the two new faces together.", "The slab's two sides differ, so its energy and stress are their means, and any pair of numbers is in the order of the terminations.", "The slab's atoms weren't shaken in DFT, so any distortion that orders the orbitals at the face may have been missed. In our tests with a U on six faces whose ions have a choice of orbitals, shaking lowered two surface energies, by 12 and 23%.", "The slab is bare and stoichiometric. A learned potential (PET-OMat) chose its cut and starting positions, from which r²SCAN relaxed it, with its middle held. A reconstruction may have been missed.", "The remaining notes are on the crystal's structure and ground state.", "r²SCAN can choose the wrong magnetic order, or give one to a crystal that really has none."], "caution": "Some of these results are doubtful; see the notes after them.", "structure": {"cell": {"a": 10.167, "c": 6.007}, "sites": [["La", "6c", 0.1419, 0.3908, 0], ["Be", "2b", "1/3", "2/3", 0.4137], ["V", "2a", 0, 0, 0.3001], ["S", "2b", "1/3", "2/3", 0.7634], ["S", "6c", 0.0799, 0.218, 0.5529], ["S", "6c", 0.1119, 0.5916, 0.2856]], "relaxed_in": "r²SCAN", "starting_structure": "a calculated one from the Materials Project", "slab": {"atoms": 96, "thickness_A": 20.4, "surface_cell": {"a": 6.01, "b": 17.59, "gamma": 90.0}}}, "values": {"mean_surface_energy_J_per_m2": 0.7, "ionisation_energy_eV": null, "electron_affinity_eV": null, "mean_tensile_surface_stress_averaged_over_directions_N_per_m": 0.2, "outer_atoms_move_out_from_slab_middle_A": [{"S": {"least": -0.13, "greatest": 0.03}, "La": -0.29}, {"S": 0.2}], "moment_within_spheres_of_topmost_atoms_μB": [{"V": {"least": 1.07, "greatest": 1.5}}, {"V": 1.85}], "their_moment_within_spheres_in_the_crystal_μB": [{"V": 1.71}, {"V": 1.71}]}, "ground_state": {"method": "r²SCAN", "program": "dft", "energy_above_hull_meV_per_atom": 27, "magnetic_order": "ferromagnetic", "kind_of_order_is_decided_in_this_method": false}, "notes_on_the_results": {"notes": ["Once relaxed, the slab seems to have an electric field inside, which tilts its levels from one face to the other. So its levels are unreliable, and aren't given as values.", "The slab has no gap. That may be because its faces have states of their own or charge passes between them, but also because its d or f electrons have filled other orbitals than in the crystal, so all its values are doubtful.", "Another cut of this face gives 0.79 J/m².", "The remaining notes are on the crystal's structure and ground state.", "The magnetic order is undecided, since the lowest states are too close to rank with confidence.", "A distortion to a lower symmetry shifts atoms by up to 0.02 Å, which is averaged out in the structure that is given.", "Calculated moments can open a gap as narrow as this crystal's in one that is really a metal, as r²SCAN's do in TaSe₂, though a real gap may also be wider."]}, "run_times": {"this_property": ["The learned potential PET-OMat, first guess at the structure, which DFT may not use (24 atoms): 10 s on 4 vCPUs (AMD EPYC).", "The learned potential PET-OMat, screening and relaxations of candidate slabs, 5 runs: from 74 s (at most 96 atoms, 1 face) to 5.7 min (at most 96 atoms, 12 faces) on 16 vCPUs, summing to 15 min.", "r²SCAN single point, 19 runs (spin-polarised): from 30 s (24 atoms, 54 k-points) to 18 min (72 atoms, 36 k-points, cell with vacuum) on 16 vCPUs (AMD EPYC), summing to 84 min.", "r²SCAN single point, 3 runs (spin-polarised, cell with vacuum): from 14 min to 26 min (both of those: 96 atoms, 36 k-points) on 32 vCPUs, summing to 59 min.", "r²SCAN relaxation in a fixed cell, 6 runs (spin-polarised, cell with vacuum): from 4.8 min (48 atoms, 12 k-points, 11 steps) to 16 min (72 atoms, 8 k-points, 12 steps) on 16 vCPUs, summing to 54 min.", "r²SCAN relaxation in a fixed cell (96 atoms, 18 k-points, spin-polarised, cell with vacuum, 7 steps): 16 min on 32 vCPUs (Intel Xeon).", "r²SCAN single point with band energies, 3 runs (spin-polarised): from 37 s (24 atoms, 45 k-points, bands at 1 k-point) to 6.8 min (96 atoms, 10 k-points, bands at 14 k-points, cell with vacuum) on 16 vCPUs (AMD EPYC), summing to 12 min.", "r²SCAN single point with band energies (24 atoms, 12 k-points, bands at 1 k-point, spin-polarised): 30 s on 4 vCPUs (Intel Xeon).", "HSE06 single point with band energies (24 atoms, 12 k-points, bands at 7 k-points, spin-polarised): 3.3 min on 16 vCPUs (AMD EPYC).", "HSE06 single point, 2 runs (spin-polarised, cell with vacuum): 16 min (48 atoms, 6 k-points) and 42 min (72 atoms, 3 k-points) on 16 vCPUs (Intel Xeon).", "HSE06 single point (72 atoms, 8 k-points, spin-polarised, cell with vacuum): 27 min on 32 vCPUs (Intel Xeon).", "Together these used 115 vCPU-hours.", "These runs were for 5 cuts of its faces together."]}}